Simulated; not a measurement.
{"formula": "BiGeTe3", "space_group": "P-31m", "property": "point defect", "of": {"defect": "O on Te's site"}, "method": {"name": "HSE06 supercell at one k-point, with the atoms held where r²SCAN+rVV10 left them after a search in PBEsol, and corrected for its size", "program": "VASP 6.6.1, with our DFT code for the band gap and the permittivities, and pydefect 0.10.1 for the correction"}, "notes": ["An electron that might trap itself beside it wasn't sought. Only the nearest neighbours are listed, so longer bonds may be left out.", "The remaining notes are on the crystal's structure and ground state.", "Without spin–orbit coupling, the gap in r²SCAN+rVV10 of a compound of Pb, Bi or Po can be far wider than the real one, as it is in PbTe and Bi₂Te₃.", "With spin–orbit coupling a gap in r²SCAN+rVV10 is usually too narrow, so it needn't be nearer the real one than the gap without."], "caution": "Some of these results are doubtful; see the notes after them.", "structure": {"cell": {"a": 7.359, "c": 7.258}, "sites": [["Bi", "2c", "1/3", "2/3", 0], ["Ge", "2e", 0, 0, 0.1661], ["Te", "6k", 0.3349, 0, 0.277]], "relaxed_in": "r²SCAN+rVV10", "starting_structure": "a calculated one, made by putting other elements into a structure from the Materials Project or the Crystallography Open Database and relaxing it with the learned potential PET-OMat"}, "values": {"host_band_gap_eV": 0.75}, "ground_state": {"method": "r²SCAN+rVV10", "program": "our DFT code", "energy_above_hull_meV_per_atom": 0, "magnetic_order": "none"}, "notes_on_the_results": {"notes": ["Charges from +2 to −2 were calculated, in a supercell of 50 atoms whose images lie 10.3 Å apart. There, at one mean-value k-point, away from Γ, VASP relaxed 18 defect structures with PBEsol, and then, with r²SCAN+rVV10, the best at each charge that the defect held. A relaxation stops, often at its first step in the second functional, once it is predicted to gain under 4 meV more in the first or 8 meV in the second, and that gain is counted. One that runs out of steps may have up to 50 meV left. The size correction (after Kumagai and Oba) uses a static permittivity of 11 to 36 by axis, from our DFT code's perturbation theory with r²SCAN. That functional gives this crystal a direct gap of only 0.54 eV, so the permittivity is a rough one, from a coarse k-mesh that avoids the points of high symmetry.", "VASP then ran HSE06 on two of the defect's structures and on the perfect cell, with the atoms held. Those are the states that were stable in r²SCAN or might become so, and the hybrid hasn't tested any other charge. The valence-band top is the perfect cell's highest level, moved by r²SCAN's step from its k-point to the true top, and the gap of 0.7 eV is HSE06's by our DFT code. Spin–orbit coupling is left out, and may narrow that gap by up to about 1 eV.", "As the Fermi level rises through the gap, the defect's charge seems to go from 0 to −2. (0/−2) isn't settled: at a charge of −1, its hole might trap itself in so polar a crystal, and no distortion that would trap it was calculated. Whatever that state's energy, the charges 0 and −2 cross 0.66 eV above the valence-band top and 0.09 eV below the conduction-band bottom. The charge of 0 may not be stable at all, since the state at a charge of −1 may lie lower. No positive state was found to be stable in the gap.", "Counting from the valence-band top, the study from r²SCAN+rVV10's energies, in the same gap, has (0/−2) unsettled at 0.56 eV.", "At a charge of 0, it has 1 Ge at 1.82 Å, where Te had 1 Ge at 2.59 Å, and lies 1.1 Å off the site. At a charge of −2, it has 1 Ge at 1.95 Å and 2 Bi at 2.33 Å, where Te had 1 Ge at 2.59 Å, and lies 1.2 Å off the site, and one Ge atom has moved 1.0 Å towards the defect's site."], "on_the_method": {"known_error": "This sort of defect wasn't checked systematically, but donors' levels deeper than 0.1 eV were 0.3 eV from measured ones on average, and anion vacancies' 0.5 eV."}}, "run_times": {"this_property": ["Our DFT code, r²SCAN single point, 2 runs (10 atoms): 6 s (36 k-points) and 9 s (5×5×5 k-mesh) on 4 vCPUs (AMD EPYC).", "Our DFT code, r²SCAN single point with band energies (10 atoms, 81 k-points, bands at 66 k-points): 9 s on 16 vCPUs (AMD EPYC).", "Our DFT code, r²SCAN single point with band energies, 2 runs (10 atoms, 81 k-points): 10 s (bands at 22 k-points) and 10 s (bands at 21 k-points) on 4 vCPUs (AMD EPYC).", "Our DFT code, HSE06 single point with band energies (10 atoms, 4×4×4 k-mesh, bands at 1 k-point): 49 s on 16 vCPUs (AMD EPYC).", "Our DFT code, r²SCAN single point with band energies (10 atoms, 4×4×4 k-mesh, bands at 4 k-points): 7 s on 4 vCPUs (Intel Xeon Platinum 8488C).", "Our DFT code, r²SCAN DFPT permittivity and Born charges with their ground state (10 atoms, 3×3×3 k-mesh): 6.8 min on 4 vCPUs (Intel Xeon 6975P-C).", "Our DFT code, r²SCAN DFPT Γ-point phonons with their ground state (10 atoms, 3×3×3 k-mesh): 20 min on 4 vCPUs (AMD EPYC 9R45).", "pydefect, finite-size charge corrections, 17 runs: 2 to 3 s each on 4 vCPUs (AMD EPYC), summing to 42 s.", "Its runs, timed or not, include those on the perfect crystal, and the semilocal search for the defect's structures."]}}